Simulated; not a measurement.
{"formula": "AuAlTe2", "space_group": "Ibam", "property": "band gap", "method": {"name": "HSE06, without phonons or spin–orbit coupling, but for the values that name the coupling", "program": "dft", "known_error": "In our tests on 150 semiconductors to which it gave 1 to 4 eV, HSE06 missed the measured gap by 0.3 eV on average, and was up to about 1 eV too narrow in ionic ones."}, "notes": ["The change that spin–orbit coupling makes to the gap is from HSE06 made self-consistent with it.", "In our tests on 16 gaps under 4 eV, HSE06 with the coupling was 0.2 eV narrower than measured on average, and it can be 1 eV narrower in an ionic crystal.", "Coordinates of k are in the reciprocal axes of the conventional cell."], "caution": "The crystal's structure or ground state is in some doubt; see the notes after the results.", "values": {"band_gap_eV": 1.41, "gap_type": "direct", "valence_top_at": "zone-boundary point k = (0, 1, 0)", "conduction_bottom_at": "zone-boundary point k = (0, 1, 0)", "least_direct_gap_eV": 1.41, "band_gap_with_spin_orbit_eV": 1.34, "least_direct_gap_with_spin_orbit_eV": 1.34}, "structure": {"cell": {"a": 7.119, "b": 9.928, "c": 6.623}, "sites": [["Au", "4c", 0, 0, 0], ["Al", "4b", 0.5, 0, 0.25], ["Te", "8j", 0.2004, 0.3496, 0]], "relaxed_in": "r²SCAN+rVV10", "starting_structure": "a calculated one from the Open Quantum Materials Database"}, "ground_state": {"method": "r²SCAN+rVV10", "program": "dft", "energy_above_hull_meV_per_atom": 7, "band_gap_eV": 1.08, "band_gap_with_spin_orbit_eV": 1.0, "magnetic_order": "none"}, "notes_on_the_results": {"notes": ["The remaining notes are on the crystal's structure and ground state.", "Learned potentials relaxed some other structures of this formula and put them higher, and DFT didn't calculate them, so one may still be lower."]}, "run_times": {"this_property": ["HSE06 single point, 2 runs (8 atoms): 6 s (16 k-points) and 16 s (4×4×4 k-mesh) on 16 vCPUs (AMD EPYC).", "HSE06+SOC single point (8 atoms, 16 k-points): 24 s on 16 vCPUs (AMD EPYC).", "Together these used 12 vCPU-minutes."]}}